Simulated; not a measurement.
{"formula": "Gd2Si2O7", "space_group": "P-1", "property": "magnetic ground state among collinear orders", "method": {"name": "r²SCAN", "program": "dft", "known_error": "On compounds whose moments are Gd's in our tests, it told rightly whether a magnet has a net moment or is an antiferromagnet in 74 of 88, and gave a net moment to 14 of the 68 antiferromagnets."}, "notes": ["The moments are spins alone, and a site's is that within a sphere whose radius is about 0.4 of its atom's shortest bond.", "A label such as Gd1 counts that element's sites, in the structure's order.", "The gap in r²SCAN is typically 20 to 30% too narrow, by our tests."], "caution": "Some of these results are doubtful; see the notes after them.", "values": {"magnetic_order": "ferrimagnetic", "kind_of_order_is_decided_in_this_method": false, "net_moment_μB_per_formula_unit": 0.0, "site_moments_μB": {"Gd1": 6.86, "Gd2": -6.86, "Gd3": -6.88, "Gd4": 6.83}, "list_of_orders": [{"order": "spins opposed in all of the Gd1–Gd2 pairs at 3.49 Å, all of the Gd2–Gd3 pairs at 3.75 Å, all of the Gd1–Gd3 pairs at 3.77 Å and all of the Gd2–Gd4 pairs at 3.84 Å", "energy_meV_per_magnetic_atom": -1.3}, {"order": "spins opposed in all of the Gd1–Gd2 pairs at 3.49 Å, all of the Gd2–Gd3 pairs at 3.75 Å, all of the Gd1–Gd3 pairs at 3.77 Å and none of the Gd2–Gd4 pairs at 3.84 Å", "energy_meV_per_magnetic_atom": -1.2}, {"order": "spins opposed in all of the Gd1–Gd2 pairs at 3.49 Å, all of the Gd2–Gd3 pairs at 3.75 Å, none of the Gd1–Gd3 pairs at 3.77 Å and all of the Gd2–Gd4 pairs at 3.84 Å", "energy_meV_per_magnetic_atom": -1.2}, {"order": "the ground state's order (spins opposed in all of the Gd1–Gd2 pairs at 3.49 Å, none of the Gd2–Gd3 pairs at 3.75 Å, all of the Gd1–Gd3 pairs at 3.77 Å and all of the Gd2–Gd4 pairs at 3.84 Å)", "energy_meV_per_magnetic_atom": -1.2}, {"order": "parallel spins", "energy_meV_per_magnetic_atom": 0}]}, "structure": {"cell": {"a": 6.679, "b": 6.713, "c": 12.136, "alpha": 94.06, "beta": 90.73, "gamma": 91.53}, "sites": [["Gd", "2i", 0.0516, 0.3267, 0.1166], ["Gd", "2i", 0.1181, 0.0874, 0.3598], ["Gd", "2i", 0.3315, 0.8255, 0.1069], ["Gd", "2i", 0.3659, 0.2312, 0.6313], ["Si", "2i", 0.1476, 0.6245, 0.3839], ["Si", "2i", 0.1529, 0.1509, 0.8835], ["Si", "2i", 0.3755, 0.7307, 0.5955], ["Si", "2i", 0.4884, 0.6699, 0.8248], ["O", "2i", 0.0006, 0.6666, 0.0819], ["O", "2i", 0.0025, 0.9905, 0.8149], ["O", "2i", 0.0328, 0.232, 0.5721], ["O", "2i", 0.0772, 0.4192, 0.3164], ["O", "2i", 0.2276, 0.9098, 0.6216], ["O", "2i", 0.2327, 0.0868, 0.0016], ["O", "2i", 0.2894, 0.776, 0.3157], ["O", "2i", 0.2888, 0.5757, 0.493], ["O", "2i", 0.3028, 0.7101, 0.9058], ["O", "2i", 0.3433, 0.2141, 0.8128], ["O", "2i", 0.3587, 0.4867, 0.1276], ["O", "2i", 0.3783, 0.1377, 0.2094], ["O", "2i", 0.3992, 0.58, 0.6968], ["O", "2i", 0.4168, 0.1731, 0.4454]], "relaxed_in": "r²SCAN", "starting_structure": "a measured one from the Crystallography Open Database"}, "ground_state": {"method": "r²SCAN", "program": "dft", "energy_above_hull_meV_per_atom": 0}, "notes_on_the_results": {"notes": ["By their coarse meshes of k-points, the list's energies can be several meV off.", "The magnetic order is undecided, since the lowest states are too close to rank with confidence. One of them has a net moment of 3.5 μB per formula unit, and the values are for another. Its opposed Gd moments are equal, as in an antiferromagnet, and it counts as ferrimagnetic only because no symmetry relates their sites. Spins are opposed in all of the Gd1–Gd2 pairs at 3.49 Å and in all of the Gd2–Gd4 pairs at 3.72 Å.", "This is the lowest state found from 43 collinear starts. The list's distances and energies, per Gd, are from rougher runs with fewer k-points, on the structure relaxed from parallel spins. With the full k-points, and relaxed only where that promised a gain, this state lies 1.2 meV per Gd below parallel spins. The order that is lowest in the list has no final run to set against this one, so the pattern of the opposed spins is in doubt. In the rougher runs, an opposed order at −1.1 meV per Gd has a gap in r²SCAN that is 0.06 eV wider than parallel spins'. The list leaves out further states, from −1.2 up."]}}